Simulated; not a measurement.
{"step": "RhCp(CO)* → Rh(CO)* + (Cp)*", "abbreviations": {"Cp": "cyclopentadienyl, C5H5"}, "face": "RhAl(110)", "about": "Part of a network of reactions for the thermal atomic layer deposition of RhAl on itself. The slab was cut from the crystal at rev-vdW-DF2's lattice (a = 2.990 Å), and is 6.4 Å thick, with its lowest 50% of atoms held and Al and Rh outermost. In rev-vdW-DF2 it had the lowest surface energy of 8 endings of 5 low-index faces that aren't polar, each in its smallest cell, at chemical potentials midway between those of the film's equilibria with its two neighbouring solids. In rev-vdW-DF2's tests of this slab with Cl, CO and an adatom, a finer k-mesh than the energies' moved an energy of adsorption by up to 0.04 eV (2.3%), a wider cell (where the site was the same) by 0.009 eV (0.5%), and more held layers by 0.06 eV (3.7%), where the percentages are of those energies' mean size.", "method": "Plane-wave PAW DFT in our DFT code. rev-vdW-DF2 made the structures and vibrations, from starts that learned potentials proposed, and r²SCAN+rVV10, optB88-vdW and RPBE are single points on those structures. optB88-vdW is close kin to rev-vdW-DF2, so their agreement shows little, and RPBE has no dispersion, so it binds large fragments too weakly. A star marks what is adsorbed. Each fragment is alone in its cell on a clean face, where a film that grows is crowded and rough. Energies are electronic, with no zero-point energy unless they say so. The slab is Al32Rh32, with its lowest 32 atoms held, in a cell of 1.01 nm² by 25 Å, with a dipole correction. Its k-mesh is 2×2 shifted for structures and 3×3 for energies, which are extrapolated from a Gaussian smearing of 0.2 eV. Each energy had a search for lower electronic states. rev-vdW-DF2's also tested for a magnet, and the other methods have spin only where it found one. Wavenumbers are with the slab held still, so by the reduced mass the stretch of a bond to one of its atoms is too low, by up to about half where that atom is much the lighter. Reactants and products are each at their lowest found, and apart, from runs that aren't among those timed here. Atoms count as bonded within 1.22 times the sum of their covalent radii plus 0.1 Å, and hollows of different stacking aren't told apart.", "search": "The learned potential PET-MAD began 32 scans, and refined the lowest, which it also tried at 24 other places. Another learned potential climbed from 32 copies of the lowest tops. DFT tried 4 of the lowest paths, and a lower one may exist. Moves between sites and conformers are taken to be faster than the step. One calculator jumped between all these structures, which is the likely cause of any warning on its trajectory's energy.", "known_errors": ["Against 15 barriers of small molecules on Ru, Rh, Ir and NiAl, derived from measurements (three are those of functionals that match molecular beams, one of them RPBE), the mean absolute error was 0.41 eV (46% of the mean size) in rev-vdW-DF2, 0.50 (55%) in r²SCAN+rVV10, 0.35 (39%) in optB88-vdW and 0.16 (18%) in RPBE. On average rev-vdW-DF2 put the 7 from the gas 0.56 eV (77%) too low, the 5 splittings on the surface 0.29 eV (31%) too low and the 3 recombinations 0.28 eV (22%) too high. In rev-vdW-DF2, 29 differences between them of over 0.2 eV (0.87 on average) were 58% off, and 86% had the right sign. So rev-vdW-DF2 missed our pass mark (0.2 eV and 25%, with differences under 50% off and 85% right in sign). RPBE met it. Trends between faces are barely tested. No measured case had a halogen, a precursor or a large ligand, or was on Mo or a silicide.", "In all 26 whole reactions that were checked against tabulated enthalpies (of metal halides, carbonyls and RuO₄), all four methods put the way from the gaseous precursor to the film too far uphill, by a mean 1.6 to 1.9 eV a molecule (47% to 57% of the mean size). Their spread doesn't show this error, and how it's shared among the steps is unknown.", "A random 162 steps were searched again on PET-MAD alone, about three times as hard and from another seed. In rev-vdW-DF2 its top was over 0.1 eV lower (about 14% of a typical barrier) in 24, and that much higher in 11. Only 10 of the lower ones were converged saddles that lead to the products, and those were at most 0.5 eV lower.", "As a test of the program alone, VASP made r²SCAN+rVV10 single points on the same structures for 1099 steps of smaller fragments without spin. Its barriers differed from our DFT code's by a mean 0.004 eV (0.6% of their mean size), and by at most 0.03."], "outcome": "The top is a saddle that was converged on DFT's forces, with a negative curvature along its mode. DFT relaxations from its two sides gave the structures before and after it. Those could stop at 0.05 eV/Å, so either may be a shelf and no true minimum.", "top_above_the_reactants_eV": {"rev-vdW-DF2": 0.88, "r²SCAN+rVV10": 0.94, "optB88-vdW": 0.82, "RPBE": 1.07, "range": "0.25 eV, 27% of their mean size (0.12 eV without RPBE)"}, "reaction_energy_eV": {"rev-vdW-DF2": 0.64, "r²SCAN+rVV10": 0.68, "optB88-vdW": 0.64, "RPBE": 0.77, "range": "0.13 eV, 19% of their mean size (0.04 eV without RPBE)", "signs": "agree"}, "rates": {"about": "By transition-state theory, at kT/h over the highest in free energy of the top and the two sides, with no tunnelling, diffusion or count of equivalent paths. Where two fragments meet, a constant is per site, and is to be multiplied by both coverages. The adsorbate's atoms vibrate harmonically on a rigid slab, with imaginary modes and those under 50 cm⁻¹ raised to that, which understates the entropy of what is loosely bound.", "°C": [200, 300, 400], "forward": {"rev-vdW-DF2_zero_point_change_to_the_top_eV": -0.08, "rev-vdW-DF2_prefactor_over_the_top_at_300_°C_per_s": "7.9e+12", "log10_rate_constant_per_s": {"rev-vdW-DF2": [4.3, 5.8, 6.9], "r²SCAN+rVV10": [3.7, 5.3, 6.5], "optB88-vdW": [4.9, 6.3, 7.4], "RPBE": [2.2, 4.1, 5.5], "range": [2.7, 2.2, 1.9], "range_without_RPBE": [1.2, 1.0, 0.9]}}, "backward": {"rev-vdW-DF2_zero_point_change_to_the_top_eV": -0.03, "rev-vdW-DF2_prefactor_over_the_top_at_300_°C_per_s": "3.6e+12", "log10_rate_constant_per_s": {"rev-vdW-DF2": [10.3, 10.7, 11.0], "r²SCAN+rVV10": [10.2, 10.6, 10.9], "optB88-vdW": [10.9, 11.2, 11.4], "RPBE": [9.7, 10.2, 10.6], "range": [1.2, 1.0, 0.8], "range_without_RPBE": [0.7, 0.6, 0.5]}}}, "in_rev-vdW-DF2": {"apart": {"RhCp(CO)*": "Rh to 2 Al and 2 Rh; C to 1 Rh", "Rh(CO)*": "Rh to 2 Al and 2 Rh", "(Cp)*": "C to 1 Rh (×3)"}, "along_the_path": {"before": {"eV_against_the_top_on_the_structures_mesh": -0.05, "parting_Rh1–C10_Å": 2.52, "bonded": "Rh to 2 Al and 2 Rh; C to 1 Rh; C to 1 Al (×2)"}, "top": {"eV_against_the_top_on_the_structures_mesh": 0.0, "parting_Rh1–C10_Å": 3.12, "bonded": "Rh to 2 Al and 2 Rh; C to 1 Rh (×2); C to 1 Al"}, "after": {"eV_against_the_top_on_the_structures_mesh": -0.25, "parting_Rh1–C10_Å": 3.69, "bonded": "Rh to 2 Al and 2 Rh; C to 1 Rh (×3)"}}, "at_the_top": {"bonds_to_the_slab_Å": {"Rh1–Al(s)": [2.38, 2.38], "Rh1–Rh(s)": [2.82, 2.84], "C2–Rh(s)": [2.33], "C4–Rh(s)": [2.4], "C6–Al(s)": [2.46]}, "own_bonds_Å": {"C2–C4": 1.46, "C4–C6": 1.44, "C6–C8": 1.41, "C2–C10": 1.43, "C8–C10": 1.41, "Rh1–C12": 1.86, "C12–O13": 1.16}, "bader_charge_e": -1.3, "bader_charges_e": {"Rh1": -0.7, "C2": -0.1, "C4": -0.18, "C6": -0.22, "C8": -0.05, "C10": -0.07, "C12": 0.9, "O13": -1.14}, "work_function_eV": {"clean": 5.05, "with_it": 4.71}, "d_band_centre_of_the_bonded_atoms_when_clean_eV": -1.61, "largest_move_of_a_slab_atom_Å": 0.13, "wavenumbers_cm-1": "84i 41 61 80 99 100 122 132 160 205 245 335 392 474 567 569 640 728 749 762 807 819 859 952 981 1026 1048 1078 1216 1286 1319 1386 1397 1935 2979 3018 3079 3112 3130", "structure_Å": "Rh1 0.00 0.00 1.70; C2 3.86 1.71 2.15; H3 4.62 0.96 2.38; C4 4.19 3.14 2.06; H5 5.20 3.53 2.24; C6 2.99 3.85 2.45; H7 2.92 4.93 2.58; C8 1.99 2.92 2.78; H9 0.98 3.16 3.09; C10 2.51 1.62 2.61; H11 2.03 0.68 2.91; C12 -1.32 0.90 2.65; O13 -2.15 1.42 3.27; Al(s) -0.95 -1.33 -0.03; Al(s) 0.91 1.28 -0.08; Rh(s) -1.76 1.23 -0.16; Rh(s) 1.70 -1.26 -0.16; Rh(s) 3.51 1.21 -0.10; Rh(s) 5.15 3.57 -0.10; Al(s) 2.56 3.72 0.04"}}, "run_times": ["a search for a fragment's poses with the learned potential PET-MAD (77 atoms): 672 s on 16 vCPUs (Intel Xeon).", "a search for a step's saddles with the learned potential PET-MAD (77 atoms): 922 s on 16 vCPUs (Intel Xeon).", "rev-vdW-DF2 search for a saddle and its ends in our DFT code, with the learned potential PET-MAD choosing the steps, 2 runs (77 atoms): 309 to 486 s each on 16 vCPUs (AMD EPYC).", "rev-vdW-DF2 relaxation of a slab in our DFT code (64 atoms): 21 s on 16 vCPUs (AMD EPYC).", "rev-vdW-DF2 single point on a slab in our DFT code, with a search for lower electronic states, 3 runs (64 to 77 atoms): 12 to 2,416 s each on 16 vCPUs (AMD EPYC, Intel Xeon).", "r²SCAN+rVV10 single point on a slab in our DFT code, with a search for lower electronic states, 2 runs (64 to 77 atoms): 72 to 91 s each on 16 vCPUs (AMD EPYC).", "optB88-vdW single point on a slab in our DFT code, with a search for lower electronic states, 2 runs (64 to 77 atoms): 21 to 55 s each on 16 vCPUs (AMD EPYC).", "RPBE single point on a slab in our DFT code, with a search for lower electronic states, 2 runs (64 to 77 atoms): 18 to 40 s each on 16 vCPUs (AMD EPYC).", "searches for saddles and their ends with a learned potential, and not DFT (77 atoms): 10 s on one shared H100.", "rev-vdW-DF2 force constants of an adsorbate by finite differences in our DFT code, 3 runs (77 atoms): 369 to 515 s each on 16 vCPUs (Intel Xeon)."]}